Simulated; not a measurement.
{"formula": "Y2RuIrIn", "space_group": "Imm2", "property": "orbital make-up of the electronic states", "method": {"name": "r²SCAN, with Löwdin's projections of the states", "program": "our DFT code", "known_error": "In our tests on 61 crystals, our DFT code and VASP agreed within 0.05 eV on a centre and 1 point on a share nine times in ten, but another choice of orbitals often changes a share by 10 to 60% of itself, and typically moves a centre by 0.1 eV, or by 0.3 for an early metal's d and 0.7 for a metal's p."}, "notes": ["Our DFT code projects the states on free atoms' orbitals, made orthogonal by Löwdin's method, and our own script averages over energy, so counts and shares are approximate.", "A shell's centre is the mean energy of the middle 80% of its filled states, over all its element's atoms, and its marks are the means around their 10% and 90% points. Its count includes its share of the bonds, so a formally empty shell has one too.", "Energies are from the Fermi level, and states are counted down to −12 eV, or −17 for Y 4d, In 5s and In 5p. A shell may have gaps between its marks, so its centre is a mean and needn't be a level. Weight in a distant band can pull a mark far out, and the centre too.", "Densities of states are of both spins, and are converged to about 5%, except beside narrow peaks and in dips. Those at the Fermi level are averaged over about 0.1 eV, so beside a steep edge they take in its tail.", "The rest of the states lies in shells that aren't named, such as most elements' outer s, or in no orbital, as between the atoms. Most metals' empty p shells aren't projected on, so their neighbours' counts and shares take in part of that weight.", "The d shell of Y is wide enough to take in part of the neighbours' states, so its weight in the filled states and at the Fermi level can be too high.", "These states are calculated without spin–orbit coupling, which would split In 5p and Ir 5d."], "structure": {"cell": {"a": 4.382, "b": 8.371, "c": 5.868}, "sites": [["Y", "4d", 0, 0.291, 0], ["Ru", "2a", 0, 0, 0.2928], ["Ir", "2a", 0, 0, 0.711], ["In", "2b", 0, 0.5, 0.506]], "relaxed_in": "r²SCAN", "starting_structure": "a calculated one from the Open Quantum Materials Database"}, "values": {"filled_shells": {"Y 4d": {"electrons_per_atom": 2.0, "centre_eV": -2.37, "lower_mark_eV": -4.9, "upper_mark_eV": -0.5}, "Ru 4d": {"electrons_per_atom": 7.5, "centre_eV": -2.04, "lower_mark_eV": -3.7, "upper_mark_eV": -0.7}, "Ir 5d": {"electrons_per_atom": 8.0, "centre_eV": -2.78, "lower_mark_eV": -3.9, "upper_mark_eV": -1.1}, "In 5s": {"electrons_per_atom": 1.2, "centre_eV": -6.31, "lower_mark_eV": -7.4, "upper_mark_eV": -2.5}, "In 5p": {"electrons_per_atom": 2.2, "centre_eV": -2.75, "lower_mark_eV": -4.7, "upper_mark_eV": -0.6}}, "states_at_the_fermi_level_per_eV_per_atom": 0.49, "mean_states_per_eV_per_atom_in_ranges_from_the_fermi_level": {"−1.5 to 0 eV": 0.78, "−0.3 to 0 eV": 0.51, "0 to 0.3 eV": 0.58, "0 to 1.5 eV": 0.73}, "shares_at_the_fermi_level_percent": {"Y 4d": 35, "Ru 4d": 23, "In 5p": 17, "Ir 5d": 12, "In 5s": 1, "the rest": 11}, "states_at_the_fermi_level_per_eV_per_atom_of_its_element": {"Y 4d": 0.43, "Ru 4d": 0.57, "Ir 5d": 0.3, "In 5s": 0.024, "In 5p": 0.43}}, "ground_state": {"method": "r²SCAN", "program": "our DFT code", "energy_above_hull_meV_per_atom": 9, "magnetic_order": "none"}, "notes_on_the_results": {"notes": ["Within 1.5 eV of the Fermi level the density of states, per eV and atom and averaged over about 0.1 eV, is highest (1.59) at the lower end of that range. Within 1.5 eV of the Fermi level it is lowest (0.48) at +0.05 eV."]}, "run_times": {"this_property": ["Our DFT code, r²SCAN single point with density of states (5 atoms, 10×10×10 k-mesh, 19×19×19 k-mesh for the density of states): 42 s on 16 vCPUs (AMD EPYC)."]}}